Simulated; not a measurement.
{"formula": "YCo2In", "space_group": "Pmma", "property": "magnetic ground state among collinear orders", "method": {"name": "r²SCAN", "program": "dft", "known_error": "On metals of V to Ni other than oxides and halides in our tests, it told rightly whether a magnet has a net moment or is an antiferromagnet in 82 of 96, made strong magnets' net moments 14% too large on average, and gave moments to 13 of 22 that have no magnetic order."}, "notes": ["The moments are spins alone, and a site's is that within a sphere whose radius is about 0.4 of its atom's shortest bond.", "A label such as Co1 counts that element's sites, in the structure's order.", "r²SCAN puts the magnetic metals Cr, Fe and Co too low in energy beside many of their compounds, so one that has been made can seem unstable, most of all where that element is among its competing phases.", "r²SCAN can give a metal moments that are too large, or that the real one lacks, and can choose the wrong order."], "caution": "Some of these results are doubtful; see the notes after them.", "values": {"magnetic_order": "antiferromagnetic", "kind_of_order_is_decided_in_this_method": false, "net_moment_μB_per_formula_unit": 0.0, "site_moments_μB": {"Y": [0.1, -0.1], "Co1": [1.92, -1.92], "Co2": [1.74, -1.74]}, "list_of_orders": [{"order": "the ground state's order (spins opposed in none of the Co1–Co2 pairs at 2.44 Å, none of the Co2–Co2 pairs at 2.76 Å and all at 6.57 Å)", "energy_meV_per_magnetic_atom": -2.9}, {"order": "parallel spins", "energy_meV_per_magnetic_atom": 0}, {"order": "spins opposed in 1/4 of the Co1–Co2 pairs at 2.44 Å, half of the Co2–Co2 pairs at 2.76 Å and half at 6.57 Å", "energy_meV_per_magnetic_atom": 125}, {"order": "spins opposed in all of the Co1–Co2 pairs at 2.44 Å, none of the Co2–Co2 pairs at 2.76 Å and all at 6.57 Å (1.2 to 1.5 μB on Co)", "energy_meV_per_magnetic_atom": 297}]}, "structure": {"cell": {"a": 4.981, "b": 4.001, "c": 7.289}, "sites": [["Y", "2e", 0.25, 0, 0.2918], ["Co", "2b", 0, 0.5, 0], ["Co", "2e", 0.25, 0, 0.9178], ["In", "2f", 0.25, 0.5, 0.6495]], "relaxed_in": "r²SCAN", "starting_structure": "a calculated one from the Materials Project"}, "ground_state": {"method": "r²SCAN", "program": "dft", "energy_above_hull_meV_per_atom": 23}, "notes_on_the_results": {"notes": ["By their coarse meshes of k-points, the list's energies can be several meV off.", "The magnetic order is undecided, since the lowest states are too close to rank with confidence. One of them has a net moment of 3.3 μB per formula unit, and the values are for another. Spins are parallel out to 6.39 Å, and opposed in all of the Co2–Co2 pairs at 6.58 Å and in half of the Co1–Co2 pairs at 7.09 Å. The spins form alternating (001) layers, 7.3 Å apart.", "This is the lowest state found from 20 collinear starts. The list's distances and energies, per Co, are from rougher runs with fewer k-points, on the structure relaxed from parallel spins. With the two compared states relaxed and with the full k-points, this state lies 2.3 meV per Co below parallel spins. The list leaves out further states, from +148 up."]}}